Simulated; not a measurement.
{"series": "A molecule breaks one of a surface atom's bonds (the etchant: H₂O; the proton's relay: none; the surface: Ge(100)-(2×1), with one X on each dimer atom; the site: 1; the bond: to *GeX (a dimer bond); the atom's end groups: X; the atom's bonds to the solid: 3)", "what_changes": "the halogen X", "about": "These values are gathered from the members' own records, and the series may have further members that aren't given here. A pair of members is compared in the methods that have both. The methods disagree on it if two put it in opposite orders, each by more than any stated margin, and it's otherwise too close to tell if one is within that margin. Signs are counted likewise. A percentage is null where the mean size is within the margin. Agreement between methods doesn't show that they're right.", "quantities": [{"quantity": "the barrier from the lowest earlier minimum on the surface to the saddle, in eV", "methods_and_checks": ["Plane-wave PAW DFT on slabs in VASP 6.6.1, with no zero-point terms. A learned potential proposed the structures, r²SCAN+rVV10 converged them, and any other method is a single point on those. Where 17 saddles from the same search were set against experiments, mostly for small molecules on silicon and metals, r²SCAN+rVV10's energy from the gas was off by 0.38 eV on average (70% of their mean size), and too low in 16. Against seven measured activation energies of eliminations from silanes, halodisilanes and germanes in the gas, r²SCAN+rVV10 with zero-point terms was off by 0.18 eV on average (8%), and missed our mark on the changes between like reactions (0.28 eV off, or about 100% of their mean size). On those molecules ωB97M-V (7%) and CCSD(T) (5%) met our marks. The highest step of one atom's removal didn't predict the measured activation energies of eight whole etches of Si and SiO₂, and missed our mark. Three of those, all by halogens or their atoms, had a stage for which no path to a stable product was found, and the other five were off by 0.8 eV on average (about 80%). These checks, and any counts of repeated searches, are from calculations in our DFT code, another code. The quickest 26 of 28 steps that were searched afresh in both codes had the same sort of outcome, though in one a search found only a part of the path. Their r²SCAN+rVV10 barriers and other energies differed by a mean 0.018 eV (under 2%), and by at most 0.05 eV but for two reaction energies (0.13 and 0.28 eV), whose searches probably found different products. The other 2 weren't compared. RPBE has no dispersion term, so can put a state that dispersion binds, as it does a large adsorbed molecule, far too high. The methods' agreement is therefore also counted without it. A value “on a cluster” is a hybrid's on the slab, corrected to the named method on a cluster that is cut from it, and so isn't independent of that hybrid's."], "members": [{"member": "F", "r²SCAN+rVV10": 0.84, "HSE06-D3(BJ)": 0.93, "rev-vdW-DF2": 0.75, "RPBE": 0.85, "ωB97M-V on a cluster": 0.98}, {"member": "Cl", "r²SCAN+rVV10": 1.45, "HSE06-D3(BJ)": 1.55, "rev-vdW-DF2": 1.39, "RPBE": 1.71, "ωB97M-V on a cluster": 1.54}, {"member": "Br", "r²SCAN+rVV10": 1.81, "HSE06-D3(BJ)": 1.89, "rev-vdW-DF2": 1.65, "RPBE": 2.04, "ωB97M-V on a cluster": 1.88}], "agreement": {"margin": 0.03, "all methods but RPBE and ωB97M-V on a cluster": {"on_each_member's_sign": {"agree": 3, "disagree": 0}, "on_each_pair's_order": {"agree": 3, "disagree": 0}}, "all methods": {"on_each_member's_sign": {"agree": 3, "disagree": 0}, "on_each_pair's_order": {"agree": 3, "disagree": 0}}, "HSE06-D3(BJ) against r²SCAN+rVV10": {"on_each_member's_sign": {"agree": 3, "disagree": 0}, "on_each_pair's_order": {"agree": 3, "disagree": 0}, "mean_difference": 0.09, "mean_absolute_difference_as_percent_of_the_mean_size": 6.6, "mean_absolute_difference_in_changes_between_members_as_percent_of_their_mean_size": 2.1}, "rev-vdW-DF2 against r²SCAN+rVV10": {"on_each_member's_sign": {"agree": 3, "disagree": 0}, "on_each_pair's_order": {"agree": 3, "disagree": 0}, "mean_difference": -0.103, "mean_absolute_difference_as_percent_of_the_mean_size": 7.6, "mean_absolute_difference_in_changes_between_members_as_percent_of_their_mean_size": 10.3}, "RPBE against r²SCAN+rVV10": {"on_each_member's_sign": {"agree": 3, "disagree": 0}, "on_each_pair's_order": {"agree": 3, "disagree": 0}, "mean_difference": 0.167, "mean_absolute_difference_as_percent_of_the_mean_size": 12.2, "mean_absolute_difference_in_changes_between_members_as_percent_of_their_mean_size": 25.8}, "ωB97M-V on a cluster against r²SCAN+rVV10": {"on_each_member's_sign": {"agree": 3, "disagree": 0}, "on_each_pair's_order": {"agree": 3, "disagree": 0}, "mean_difference": 0.1, "mean_absolute_difference_as_percent_of_the_mean_size": 7.3, "mean_absolute_difference_in_changes_between_members_as_percent_of_their_mean_size": 7.2}}}, {"quantity": "the largest rise on the whole way from the reactants to the products, any desorption included, in eV", "methods_and_checks": ["Plane-wave PAW DFT on slabs in VASP 6.6.1, with no zero-point terms. A learned potential proposed the structures, r²SCAN+rVV10 converged them, and any other method is a single point on those. Where 17 saddles from the same search were set against experiments, mostly for small molecules on silicon and metals, r²SCAN+rVV10's energy from the gas was off by 0.38 eV on average (70% of their mean size), and too low in 16. Against seven measured activation energies of eliminations from silanes, halodisilanes and germanes in the gas, r²SCAN+rVV10 with zero-point terms was off by 0.18 eV on average (8%), and missed our mark on the changes between like reactions (0.28 eV off, or about 100% of their mean size). On those molecules ωB97M-V (7%) and CCSD(T) (5%) met our marks. The highest step of one atom's removal didn't predict the measured activation energies of eight whole etches of Si and SiO₂, and missed our mark. Three of those, all by halogens or their atoms, had a stage for which no path to a stable product was found, and the other five were off by 0.8 eV on average (about 80%). These checks, and any counts of repeated searches, are from calculations in our DFT code, another code. The quickest 26 of 28 steps that were searched afresh in both codes had the same sort of outcome, though in one a search found only a part of the path. Their r²SCAN+rVV10 barriers and other energies differed by a mean 0.018 eV (under 2%), and by at most 0.05 eV but for two reaction energies (0.13 and 0.28 eV), whose searches probably found different products. The other 2 weren't compared. RPBE has no dispersion term, so can put a state that dispersion binds, as it does a large adsorbed molecule, far too high. The methods' agreement is therefore also counted without it. A value “on a cluster” is a hybrid's on the slab, corrected to the named method on a cluster that is cut from it, and so isn't independent of that hybrid's."], "members": [{"member": "F", "r²SCAN+rVV10": 0.84, "HSE06-D3(BJ)": 0.93, "rev-vdW-DF2": 0.75, "RPBE": 0.85, "ωB97M-V on a cluster": 0.98}, {"member": "Cl", "r²SCAN+rVV10": 1.45, "HSE06-D3(BJ)": 1.55, "rev-vdW-DF2": 1.39, "RPBE": 1.78, "ωB97M-V on a cluster": 1.54}, {"member": "Br", "r²SCAN+rVV10": 1.81, "HSE06-D3(BJ)": 1.89, "rev-vdW-DF2": 1.65, "RPBE": 2.2, "ωB97M-V on a cluster": 1.88}], "agreement": {"margin": 0.03, "all methods but RPBE and ωB97M-V on a cluster": {"on_each_member's_sign": {"agree": 3, "disagree": 0}, "on_each_pair's_order": {"agree": 3, "disagree": 0}}, "all methods": {"on_each_member's_sign": {"agree": 3, "disagree": 0}, "on_each_pair's_order": {"agree": 3, "disagree": 0}}, "HSE06-D3(BJ) against r²SCAN+rVV10": {"on_each_member's_sign": {"agree": 3, "disagree": 0}, "on_each_pair's_order": {"agree": 3, "disagree": 0}, "mean_difference": 0.09, "mean_absolute_difference_as_percent_of_the_mean_size": 6.6, "mean_absolute_difference_in_changes_between_members_as_percent_of_their_mean_size": 2.1}, "rev-vdW-DF2 against r²SCAN+rVV10": {"on_each_member's_sign": {"agree": 3, "disagree": 0}, "on_each_pair's_order": {"agree": 3, "disagree": 0}, "mean_difference": -0.103, "mean_absolute_difference_as_percent_of_the_mean_size": 7.6, "mean_absolute_difference_in_changes_between_members_as_percent_of_their_mean_size": 10.3}, "RPBE against r²SCAN+rVV10": {"on_each_member's_sign": {"agree": 3, "disagree": 0}, "on_each_pair's_order": {"agree": 3, "disagree": 0}, "mean_difference": 0.243, "mean_absolute_difference_as_percent_of_the_mean_size": 17.8, "mean_absolute_difference_in_changes_between_members_as_percent_of_their_mean_size": 39.2}, "ωB97M-V on a cluster against r²SCAN+rVV10": {"on_each_member's_sign": {"agree": 3, "disagree": 0}, "on_each_pair's_order": {"agree": 3, "disagree": 0}, "mean_difference": 0.1, "mean_absolute_difference_as_percent_of_the_mean_size": 7.3, "mean_absolute_difference_in_changes_between_members_as_percent_of_their_mean_size": 7.2}}}, {"quantity": "the saddle's energy from the gas, in eV", "methods_and_checks": ["Plane-wave PAW DFT on slabs in VASP 6.6.1, with no zero-point terms. A learned potential proposed the structures, r²SCAN+rVV10 converged them, and any other method is a single point on those. Where 17 saddles from the same search were set against experiments, mostly for small molecules on silicon and metals, r²SCAN+rVV10's energy from the gas was off by 0.38 eV on average (70% of their mean size), and too low in 16. Against seven measured activation energies of eliminations from silanes, halodisilanes and germanes in the gas, r²SCAN+rVV10 with zero-point terms was off by 0.18 eV on average (8%), and missed our mark on the changes between like reactions (0.28 eV off, or about 100% of their mean size). On those molecules ωB97M-V (7%) and CCSD(T) (5%) met our marks. The highest step of one atom's removal didn't predict the measured activation energies of eight whole etches of Si and SiO₂, and missed our mark. Three of those, all by halogens or their atoms, had a stage for which no path to a stable product was found, and the other five were off by 0.8 eV on average (about 80%). These checks, and any counts of repeated searches, are from calculations in our DFT code, another code. The quickest 26 of 28 steps that were searched afresh in both codes had the same sort of outcome, though in one a search found only a part of the path. Their r²SCAN+rVV10 barriers and other energies differed by a mean 0.018 eV (under 2%), and by at most 0.05 eV but for two reaction energies (0.13 and 0.28 eV), whose searches probably found different products. The other 2 weren't compared. RPBE has no dispersion term, so can put a state that dispersion binds, as it does a large adsorbed molecule, far too high. The methods' agreement is therefore also counted without it. A value “on a cluster” is a hybrid's on the slab, corrected to the named method on a cluster that is cut from it, and so isn't independent of that hybrid's."], "members": [{"member": "F", "r²SCAN+rVV10": 0.09, "HSE06-D3(BJ)": 0.3, "rev-vdW-DF2": 0.11, "RPBE": 0.68, "ωB97M-V on a cluster": 0.29}, {"member": "Cl", "r²SCAN+rVV10": 0.86, "HSE06-D3(BJ)": 1.05, "rev-vdW-DF2": 0.85, "RPBE": 1.78, "ωB97M-V on a cluster": 1.01}, {"member": "Br", "r²SCAN+rVV10": 1.29, "HSE06-D3(BJ)": 1.46, "rev-vdW-DF2": 1.18, "RPBE": 2.2, "ωB97M-V on a cluster": 1.42}], "agreement": {"margin": 0.03, "all methods but RPBE and ωB97M-V on a cluster": {"on_each_member's_sign": {"agree": 3, "disagree": 0}, "on_each_pair's_order": {"agree": 3, "disagree": 0}}, "all methods": {"on_each_member's_sign": {"agree": 3, "disagree": 0}, "on_each_pair's_order": {"agree": 3, "disagree": 0}}, "HSE06-D3(BJ) against r²SCAN+rVV10": {"on_each_member's_sign": {"agree": 3, "disagree": 0}, "on_each_pair's_order": {"agree": 3, "disagree": 0}, "mean_difference": 0.19, "mean_absolute_difference_as_percent_of_the_mean_size": 25.4, "mean_absolute_difference_in_changes_between_members_as_percent_of_their_mean_size": 3.3}, "rev-vdW-DF2 against r²SCAN+rVV10": {"on_each_member's_sign": {"agree": 3, "disagree": 0}, "on_each_pair's_order": {"agree": 3, "disagree": 0}, "mean_difference": -0.0333, "mean_absolute_difference_as_percent_of_the_mean_size": 6.3, "mean_absolute_difference_in_changes_between_members_as_percent_of_their_mean_size": 10.8}, "RPBE against r²SCAN+rVV10": {"on_each_member's_sign": {"agree": 3, "disagree": 0}, "on_each_pair's_order": {"agree": 3, "disagree": 0}, "mean_difference": 0.807, "mean_absolute_difference_as_percent_of_the_mean_size": 108.0, "mean_absolute_difference_in_changes_between_members_as_percent_of_their_mean_size": 27.5}, "ωB97M-V on a cluster against r²SCAN+rVV10": {"on_each_member's_sign": {"agree": 3, "disagree": 0}, "on_each_pair's_order": {"agree": 3, "disagree": 0}, "mean_difference": 0.16, "mean_absolute_difference_as_percent_of_the_mean_size": 21.4, "mean_absolute_difference_in_changes_between_members_as_percent_of_their_mean_size": 5.8}}}, {"quantity": "the adsorption energy, in eV", "methods_and_checks": ["Plane-wave PAW DFT on slabs in VASP 6.6.1, with no zero-point terms. A learned potential proposed the structures, r²SCAN+rVV10 converged them, and any other method is a single point on those. Where 17 saddles from the same search were set against experiments, mostly for small molecules on silicon and metals, r²SCAN+rVV10's energy from the gas was off by 0.38 eV on average (70% of their mean size), and too low in 16. Against seven measured activation energies of eliminations from silanes, halodisilanes and germanes in the gas, r²SCAN+rVV10 with zero-point terms was off by 0.18 eV on average (8%), and missed our mark on the changes between like reactions (0.28 eV off, or about 100% of their mean size). On those molecules ωB97M-V (7%) and CCSD(T) (5%) met our marks. The highest step of one atom's removal didn't predict the measured activation energies of eight whole etches of Si and SiO₂, and missed our mark. Three of those, all by halogens or their atoms, had a stage for which no path to a stable product was found, and the other five were off by 0.8 eV on average (about 80%). These checks, and any counts of repeated searches, are from calculations in our DFT code, another code. The quickest 26 of 28 steps that were searched afresh in both codes had the same sort of outcome, though in one a search found only a part of the path. Their r²SCAN+rVV10 barriers and other energies differed by a mean 0.018 eV (under 2%), and by at most 0.05 eV but for two reaction energies (0.13 and 0.28 eV), whose searches probably found different products. The other 2 weren't compared. RPBE has no dispersion term, so can put a state that dispersion binds, as it does a large adsorbed molecule, far too high. The methods' agreement is therefore also counted without it. A value “on a cluster” is a hybrid's on the slab, corrected to the named method on a cluster that is cut from it, and so isn't independent of that hybrid's."], "members": [{"member": "F", "r²SCAN+rVV10": -0.76, "HSE06-D3(BJ)": -0.63, "rev-vdW-DF2": -0.63, "RPBE": -0.17, "ωB97M-V on a cluster": -0.69}, {"member": "Cl", "r²SCAN+rVV10": -0.59, "HSE06-D3(BJ)": -0.51, "rev-vdW-DF2": -0.53, "RPBE": 0.07, "ωB97M-V on a cluster": -0.53}, {"member": "Br", "r²SCAN+rVV10": -0.51, "HSE06-D3(BJ)": -0.43, "rev-vdW-DF2": -0.47, "RPBE": 0.15, "ωB97M-V on a cluster": -0.46}], "agreement": {"margin": 0.03, "all methods but RPBE and ωB97M-V on a cluster": {"on_each_member's_sign": {"agree": 3, "disagree": 0}, "on_each_pair's_order": {"agree": 3, "disagree": 0}}, "all methods": {"on_each_member's_sign": {"agree": 1, "disagree": 2}, "on_each_pair's_order": {"agree": 3, "disagree": 0}}, "HSE06-D3(BJ) against r²SCAN+rVV10": {"on_each_member's_sign": {"agree": 3, "disagree": 0}, "on_each_pair's_order": {"agree": 3, "disagree": 0}, "mean_difference": 0.0967, "mean_absolute_difference_as_percent_of_the_mean_size": 15.6, "mean_absolute_difference_in_changes_between_members_as_percent_of_their_mean_size": 20.0}, "rev-vdW-DF2 against r²SCAN+rVV10": {"on_each_member's_sign": {"agree": 3, "disagree": 0}, "on_each_pair's_order": {"agree": 3, "disagree": 0}, "mean_difference": 0.0767, "mean_absolute_difference_as_percent_of_the_mean_size": 12.4, "mean_absolute_difference_in_changes_between_members_as_percent_of_their_mean_size": 36.0}, "RPBE against r²SCAN+rVV10": {"on_each_member's_sign": {"agree": 1, "disagree": 2}, "on_each_pair's_order": {"agree": 3, "disagree": 0}, "mean_difference": 0.637, "mean_absolute_difference_as_percent_of_the_mean_size": 102.7, "mean_absolute_difference_in_changes_between_members_as_percent_of_their_mean_size": 28.0}, "ωB97M-V on a cluster against r²SCAN+rVV10": {"on_each_member's_sign": {"agree": 3, "disagree": 0}, "on_each_pair's_order": {"agree": 3, "disagree": 0}, "mean_difference": 0.06, "mean_absolute_difference_as_percent_of_the_mean_size": 9.7, "mean_absolute_difference_in_changes_between_members_as_percent_of_their_mean_size": 8.0}}}, {"quantity": "the reaction energy, in eV", "methods_and_checks": ["Plane-wave PAW DFT on slabs in VASP 6.6.1, with no zero-point terms. A learned potential proposed the structures, r²SCAN+rVV10 converged them, and any other method is a single point on those. Where 17 saddles from the same search were set against experiments, mostly for small molecules on silicon and metals, r²SCAN+rVV10's energy from the gas was off by 0.38 eV on average (70% of their mean size), and too low in 16. Against seven measured activation energies of eliminations from silanes, halodisilanes and germanes in the gas, r²SCAN+rVV10 with zero-point terms was off by 0.18 eV on average (8%), and missed our mark on the changes between like reactions (0.28 eV off, or about 100% of their mean size). On those molecules ωB97M-V (7%) and CCSD(T) (5%) met our marks. The highest step of one atom's removal didn't predict the measured activation energies of eight whole etches of Si and SiO₂, and missed our mark. Three of those, all by halogens or their atoms, had a stage for which no path to a stable product was found, and the other five were off by 0.8 eV on average (about 80%). These checks, and any counts of repeated searches, are from calculations in our DFT code, another code. The quickest 26 of 28 steps that were searched afresh in both codes had the same sort of outcome, though in one a search found only a part of the path. Their r²SCAN+rVV10 barriers and other energies differed by a mean 0.018 eV (under 2%), and by at most 0.05 eV but for two reaction energies (0.13 and 0.28 eV), whose searches probably found different products. The other 2 weren't compared. RPBE has no dispersion term, so can put a state that dispersion binds, as it does a large adsorbed molecule, far too high. The methods' agreement is therefore also counted without it. A value “on a cluster” is a hybrid's on the slab, corrected to the named method on a cluster that is cut from it, and so isn't independent of that hybrid's."], "members": [{"member": "F", "r²SCAN+rVV10": -0.78, "HSE06-D3(BJ)": -0.58, "rev-vdW-DF2": -0.6, "RPBE": 0.07, "ωB97M-V on a cluster": -0.78}, {"member": "Cl", "note": "It's to the lowest product found. The path's own is +0.55 eV in r²SCAN+rVV10. ", "r²SCAN+rVV10": -0.04, "HSE06-D3(BJ)": 0.1, "rev-vdW-DF2": 0.06, "RPBE": 0.74}, {"member": "Br", "note": "It's to the lowest product found. The path's own is +1.02 eV in r²SCAN+rVV10. ", "r²SCAN+rVV10": 0.11, "HSE06-D3(BJ)": 0.24, "rev-vdW-DF2": 0.2, "RPBE": 0.89}], "agreement": {"margin": 0.03, "all methods but RPBE and ωB97M-V on a cluster": {"on_each_member's_sign": {"agree": 2, "disagree": 1}, "on_each_pair's_order": {"agree": 3, "disagree": 0}}, "all methods": {"on_each_member's_sign": {"agree": 1, "disagree": 2}, "on_each_pair's_order": {"agree": 3, "disagree": 0}}, "HSE06-D3(BJ) against r²SCAN+rVV10": {"on_each_member's_sign": {"agree": 2, "disagree": 1}, "on_each_pair's_order": {"agree": 3, "disagree": 0}, "mean_difference": 0.157, "mean_absolute_difference_as_percent_of_the_mean_size": 50.5, "mean_absolute_difference_in_changes_between_members_as_percent_of_their_mean_size": 7.9}, "rev-vdW-DF2 against r²SCAN+rVV10": {"on_each_member's_sign": {"agree": 2, "disagree": 1}, "on_each_pair's_order": {"agree": 3, "disagree": 0}, "mean_difference": 0.123, "mean_absolute_difference_as_percent_of_the_mean_size": 39.8, "mean_absolute_difference_in_changes_between_members_as_percent_of_their_mean_size": 10.1}, "RPBE against r²SCAN+rVV10": {"on_each_member's_sign": {"agree": 1, "disagree": 2}, "on_each_pair's_order": {"agree": 3, "disagree": 0}, "mean_difference": 0.803, "mean_absolute_difference_as_percent_of_the_mean_size": 259.1, "mean_absolute_difference_in_changes_between_members_as_percent_of_their_mean_size": 7.9}}}]}